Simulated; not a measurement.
{"formula": "Bi3NF6", "space_group": "Pbcm", "property": "infrared spectrum", "method": {"name": "r²SCAN, from the harmonic vibrations at Γ and the Born charges", "program": "dft", "known_error": "In our tests of r²SCAN on 200 measured infrared and Raman lines of 41 crystals, half of the frequencies were within 1.6% and nine in ten within 7%, soft ones worst, but no intensity was compared with a measurement."}, "notes": ["By symmetry, the optical modes are 15Ag + 17B1g + 15B2g + 13B3g, seen in Raman spectra alone; 14B1u + 16B2u + 14B3u, seen in infrared spectra alone; and 13Au, seen in neither.", "Only a few kinds of bond are examined in naming a mode's motion, so it may also stretch others.", "The lines are at their harmonic, transverse frequencies. Stability away from Γ wasn't calculated. Intensities are areas, averaged over directions and for a mole of the formula as it's written. A relative one has the largest as 100, and is null where symmetry forbids the line. Brackets give the direction of the field that is absorbed. Only the main shares of the kinetic energy are given.", "The values leave out spin–orbit coupling.", "The remaining notes are on the crystal's structure and ground state.", "Without spin–orbit coupling, the gap in r²SCAN of a compound of Pb, Bi or Po can be far wider than the real one, as it is in PbTe and Bi₂Te₃.", "With spin–orbit coupling a gap in r²SCAN is usually too narrow, so it needn't be nearer the real one than the gap without."], "caution": "Some of these results are doubtful; see the notes after them.", "values": {"infrared_active_lines": 44, "strongest_line_cm-1": 454, "its_intensity_km_per_mol": 917, "total_intensity_km_per_mol": 5150, "highest_polar_longitudinal_frequency_cm-1": 608, "lines": [{"frequency_cm-1": 25, "symmetry": "B1u (∥ c)", "relative_intensity": 0, "raman_active": false, "kinetic_energy": "Bi 92%"}, {"frequency_cm-1": 34, "symmetry": "Au", "relative_intensity": null, "raman_active": false, "kinetic_energy": "Bi 88%"}, {"frequency_cm-1": 36, "symmetry": "B1g", "relative_intensity": null, "raman_active": true, "kinetic_energy": "Bi 86%"}, {"frequency_cm-1": 36, "symmetry": "Ag", "relative_intensity": null, "raman_active": true, "kinetic_energy": "Bi 77%, F 23%"}, {"frequency_cm-1": 40, "symmetry": "B2u (∥ b)", "relative_intensity": 3, "raman_active": false, "kinetic_energy": "Bi 82%, F 18%"}, {"frequency_cm-1": 50, "symmetry": "B2u (∥ b)", "relative_intensity": 0, "raman_active": false, "kinetic_energy": "Bi 87%"}, {"frequency_cm-1": 51, "symmetry": "B1u (∥ c)", "relative_intensity": 3, "raman_active": false, "kinetic_energy": "F 65%, Bi 35%"}, {"frequency_cm-1": 55, "symmetry": "B2g", "relative_intensity": null, "raman_active": true, "kinetic_energy": "Bi 77%, F 22%"}, {"frequency_cm-1": 55, "symmetry": "B3g", "relative_intensity": null, "raman_active": true, "kinetic_energy": "Bi 60%, F 40%"}, {"frequency_cm-1": 57, "symmetry": "B2g", "relative_intensity": null, "raman_active": true, "kinetic_energy": "Bi 77%, F 22%"}, {"frequency_cm-1": 57, "symmetry": "B3u (∥ a)", "relative_intensity": 0, "raman_active": false, "kinetic_energy": "Bi 90%"}, {"frequency_cm-1": 59, "symmetry": "B1g", "relative_intensity": null, "raman_active": true, "kinetic_energy": "Bi 85%"}, {"frequency_cm-1": 65, "symmetry": "B3g", "relative_intensity": null, "raman_active": true, "kinetic_energy": "Bi 87%"}, {"frequency_cm-1": 65, "symmetry": "Ag", "relative_intensity": null, "raman_active": true, "kinetic_energy": "Bi 89%"}, {"frequency_cm-1": 72, "symmetry": "B1u (∥ c)", "relative_intensity": 2, "raman_active": false, "kinetic_energy": "Bi 51%, F 48%"}, {"frequency_cm-1": 74, "symmetry": "B2u (∥ b)", "relative_intensity": 6, "raman_active": false, "kinetic_energy": "F 66%, Bi 34%", "motion": "stretches Bi–F"}, {"frequency_cm-1": 80, "symmetry": "Au", "relative_intensity": null, "raman_active": false, "kinetic_energy": "Bi 96%"}, {"frequency_cm-1": 80, "symmetry": "B1g", "relative_intensity": null, "raman_active": true, "kinetic_energy": "Bi 87%"}, {"frequency_cm-1": 85, "symmetry": "B2g", "relative_intensity": null, "raman_active": true, "kinetic_energy": "Bi 83%, F 17%"}, {"frequency_cm-1": 86, "symmetry": "B1u (∥ c)", "relative_intensity": 0, "raman_active": false, "kinetic_energy": "F 75%, Bi 25%"}, {"frequency_cm-1": 86, "symmetry": "B3u (∥ a)", "relative_intensity": 0, "raman_active": false, "kinetic_energy": "Bi 86%"}, {"frequency_cm-1": 88, "symmetry": "Au", "relative_intensity": null, "raman_active": false, "kinetic_energy": "Bi 85%"}, {"frequency_cm-1": 88, "symmetry": "B3g", "relative_intensity": null, "raman_active": true, "kinetic_energy": "F 77%, Bi 23%"}, {"frequency_cm-1": 93, "symmetry": "B2u (∥ b)", "relative_intensity": 14, "raman_active": false, "kinetic_energy": "F 51%, Bi 49%"}, {"frequency_cm-1": 96, "symmetry": "Au", "relative_intensity": null, "raman_active": false, "kinetic_energy": "F 86%"}, {"frequency_cm-1": 99, "symmetry": "B1u (∥ c)", "relative_intensity": 0, "raman_active": false, "kinetic_energy": "F 96%"}, {"frequency_cm-1": 100, "symmetry": "B3g", "relative_intensity": null, "raman_active": true, "kinetic_energy": "F 87%"}, {"frequency_cm-1": 106, "symmetry": "Ag", "relative_intensity": null, "raman_active": true, "kinetic_energy": "F 84%, Bi 16%"}, {"frequency_cm-1": 108, "symmetry": "B2u (∥ b)", "relative_intensity": 26, "raman_active": false, "kinetic_energy": "F 81%, Bi 19%"}, {"frequency_cm-1": 110, "symmetry": "B2g", "relative_intensity": null, "raman_active": true, "kinetic_energy": "Bi 88%"}, {"frequency_cm-1": 110, "symmetry": "B1g", "relative_intensity": null, "raman_active": true, "kinetic_energy": "Bi 77%, F 22%"}, {"frequency_cm-1": 115, "symmetry": "B3u (∥ a)", "relative_intensity": 21, "raman_active": false, "kinetic_energy": "Bi 58%, F 42%"}, {"frequency_cm-1": 116, "symmetry": "B2g", "relative_intensity": null, "raman_active": true, "kinetic_energy": "F 64%, Bi 36%"}, {"frequency_cm-1": 116, "symmetry": "B1u (∥ c)", "relative_intensity": 0, "raman_active": false, "kinetic_energy": "F 66%, Bi 33%"}, {"frequency_cm-1": 117, "symmetry": "B1g", "relative_intensity": null, "raman_active": true, "kinetic_energy": "Bi 76%, F 24%"}, {"frequency_cm-1": 120, "symmetry": "Ag", "relative_intensity": null, "raman_active": true, "kinetic_energy": "Bi 71%, F 29%"}, {"frequency_cm-1": 127, "symmetry": "B2u (∥ b)", "relative_intensity": 31, "raman_active": false, "kinetic_energy": "F 86%"}, {"frequency_cm-1": 129, "symmetry": "Ag", "relative_intensity": null, "raman_active": true, "kinetic_energy": "F 87%"}, {"frequency_cm-1": 131, "symmetry": "B3g", "relative_intensity": null, "raman_active": true, "kinetic_energy": "Bi 51%, F 49%"}, {"frequency_cm-1": 135, "symmetry": "B3u (∥ a)", "relative_intensity": 0, "raman_active": false, "kinetic_energy": "Bi 73%, F 27%"}, {"frequency_cm-1": 136, "symmetry": "B2u (∥ b)", "relative_intensity": 0, "raman_active": false, "kinetic_energy": "Bi 72%, F 28%"}, {"frequency_cm-1": 137, "symmetry": "Ag", "relative_intensity": null, "raman_active": true, "kinetic_energy": "Bi 76%, F 24%"}, {"frequency_cm-1": 140, "symmetry": "Au", "relative_intensity": null, "raman_active": false, "kinetic_energy": "F 68%, Bi 31%"}, {"frequency_cm-1": 146, "symmetry": "B2g", "relative_intensity": null, "raman_active": true, "kinetic_energy": "F 91%"}, {"frequency_cm-1": 149, "symmetry": "B1g", "relative_intensity": null, "raman_active": true, "kinetic_energy": "F 84%, Bi 16%"}, {"frequency_cm-1": 149, "symmetry": "B1u (∥ c)", "relative_intensity": 10, "raman_active": false, "kinetic_energy": "F 61%, Bi 38%"}, {"frequency_cm-1": 152, "symmetry": "Au", "relative_intensity": null, "raman_active": false, "kinetic_energy": "F 82%, Bi 17%"}, {"frequency_cm-1": 153, "symmetry": "B3u (∥ a)", "relative_intensity": 92, "raman_active": false, "kinetic_energy": "F 75%, Bi 25%", "motion": "stretches Bi–F"}, {"frequency_cm-1": 155, "symmetry": "B2u (∥ b)", "relative_intensity": 4, "raman_active": false, "kinetic_energy": "F 87%", "motion": "stretches Bi–F"}, {"frequency_cm-1": 158, "symmetry": "Ag", "relative_intensity": null, "raman_active": true, "kinetic_energy": "Bi 51%, F 49%"}, {"frequency_cm-1": 159, "symmetry": "B3g", "relative_intensity": null, "raman_active": true, "kinetic_energy": "Bi 51%, F 49%"}, {"frequency_cm-1": 162, "symmetry": "B2g", "relative_intensity": null, "raman_active": true, "kinetic_energy": "F 88%"}, {"frequency_cm-1": 163, "symmetry": "B1g", "relative_intensity": null, "raman_active": true, "kinetic_energy": "F 87%", "motion": "stretches Bi–F"}, {"frequency_cm-1": 163, "symmetry": "Au", "relative_intensity": null, "raman_active": false, "kinetic_energy": "F 53%, Bi 47%"}, {"frequency_cm-1": 167, "symmetry": "B1u (∥ c)", "relative_intensity": 29, "raman_active": false, "kinetic_energy": "F 92%", "motion": "stretches Bi–F"}, {"frequency_cm-1": 167, "symmetry": "B2g", "relative_intensity": null, "raman_active": true, "kinetic_energy": "F 95%", "motion": "stretches Bi–F"}, {"frequency_cm-1": 168, "symmetry": "B3u (∥ a)", "relative_intensity": 0, "raman_active": false, "kinetic_energy": "F 66%, Bi 33%"}, {"frequency_cm-1": 169, "symmetry": "B1g", "relative_intensity": null, "raman_active": true, "kinetic_energy": "F 70%, Bi 30%"}, {"frequency_cm-1": 172, "symmetry": "B2u (∥ b)", "relative_intensity": 2, "raman_active": false, "kinetic_energy": "F 83%, Bi 16%"}, {"frequency_cm-1": 172, "symmetry": "Ag", "relative_intensity": null, "raman_active": true, "kinetic_energy": "F 55%, Bi 44%"}, {"frequency_cm-1": 175, "symmetry": "B3g", "relative_intensity": null, "raman_active": true, "kinetic_energy": "Bi 66%, F 34%"}, {"frequency_cm-1": 180, "symmetry": "B3u (∥ a)", "relative_intensity": 32, "raman_active": false, "kinetic_energy": "F 82%, Bi 16%", "motion": "stretches Bi–F"}, {"frequency_cm-1": 181, "symmetry": "Au", "relative_intensity": null, "raman_active": false, "kinetic_energy": "F 88%", "motion": "stretches Bi–F"}, {"frequency_cm-1": 184, "symmetry": "B1g", "relative_intensity": null, "raman_active": true, "kinetic_energy": "F 89%", "motion": "stretches Bi–F"}, {"frequency_cm-1": 190, "symmetry": "Ag", "relative_intensity": null, "raman_active": true, "kinetic_energy": "F 89%", "motion": "stretches Bi–F"}, {"frequency_cm-1": 191, "symmetry": "B3g", "relative_intensity": null, "raman_active": true, "kinetic_energy": "F 83%", "motion": "stretches Bi–F"}, {"frequency_cm-1": 194, "symmetry": "B3u (∥ a)", "relative_intensity": 0, "raman_active": false, "kinetic_energy": "F 79%, Bi 18%"}, {"frequency_cm-1": 194, "symmetry": "Ag", "relative_intensity": null, "raman_active": true, "kinetic_energy": "F 65%, Bi 35%", "motion": "stretches Bi–F"}, {"frequency_cm-1": 197, "symmetry": "B2u (∥ b)", "relative_intensity": 26, "raman_active": false, "kinetic_energy": "F 85%", "motion": "stretches Bi–F"}, {"frequency_cm-1": 210, "symmetry": "B1g", "relative_intensity": null, "raman_active": true, "kinetic_energy": "F 98%", "motion": "stretches Bi–F"}, {"frequency_cm-1": 213, "symmetry": "B2g", "relative_intensity": null, "raman_active": true, "kinetic_energy": "F 96%", "motion": "stretches Bi–F"}, {"frequency_cm-1": 216, "symmetry": "B1u (∥ c)", "relative_intensity": 54, "raman_active": false, "kinetic_energy": "F 92%"}, {"frequency_cm-1": 217, "symmetry": "B3u (∥ a)", "relative_intensity": 10, "raman_active": false, "kinetic_energy": "F 99%", "motion": "stretches Bi–F"}, {"frequency_cm-1": 219, "symmetry": "Au", "relative_intensity": null, "raman_active": false, "kinetic_energy": "F 92%"}, {"frequency_cm-1": 224, "symmetry": "Ag", "relative_intensity": null, "raman_active": true, "kinetic_energy": "F 88%"}, {"frequency_cm-1": 230, "symmetry": "B3g", "relative_intensity": null, "raman_active": true, "kinetic_energy": "F 92%"}, {"frequency_cm-1": 230, "symmetry": "B2g", "relative_intensity": null, "raman_active": true, "kinetic_energy": "F 98%", "motion": "stretches Bi–F"}, {"frequency_cm-1": 235, "symmetry": "Au", "relative_intensity": null, "raman_active": false, "kinetic_energy": "F 99%", "motion": "stretches Bi–F"}, {"frequency_cm-1": 235, "symmetry": "B2u (∥ b)", "relative_intensity": 0, "raman_active": false, "kinetic_energy": "F 92%"}, {"frequency_cm-1": 235, "symmetry": "B2g", "relative_intensity": null, "raman_active": true, "kinetic_energy": "F 97%", "motion": "stretches Bi–F"}, {"frequency_cm-1": 235, "symmetry": "B1g", "relative_intensity": null, "raman_active": true, "kinetic_energy": "F 93%", "motion": "stretches Bi–F"}, {"frequency_cm-1": 236, "symmetry": "B3u (∥ a)", "relative_intensity": 0, "raman_active": false, "kinetic_energy": "F 91%"}, {"frequency_cm-1": 246, "symmetry": "B1g", "relative_intensity": null, "raman_active": true, "kinetic_energy": "F 95%", "motion": "stretches Bi–F"}, {"frequency_cm-1": 251, "symmetry": "B1u (∥ c)", "relative_intensity": 22, "raman_active": false, "kinetic_energy": "F 85%", "motion": "stretches Bi–F"}, {"frequency_cm-1": 278, "symmetry": "Au", "relative_intensity": null, "raman_active": false, "kinetic_energy": "F 99%", "motion": "stretches Bi–F"}, {"frequency_cm-1": 282, "symmetry": "B2g", "relative_intensity": null, "raman_active": true, "kinetic_energy": "F 99%", "motion": "stretches Bi–F"}, {"frequency_cm-1": 285, "symmetry": "B3g", "relative_intensity": null, "raman_active": true, "kinetic_energy": "F 98%", "motion": "stretches Bi–F"}, {"frequency_cm-1": 295, "symmetry": "B1u (∥ c)", "relative_intensity": 11, "raman_active": false, "kinetic_energy": "F 96%", "motion": "stretches Bi–F"}, {"frequency_cm-1": 297, "symmetry": "B1g", "relative_intensity": null, "raman_active": true, "kinetic_energy": "F 98%", "motion": "stretches Bi–F"}, {"frequency_cm-1": 298, "symmetry": "B3u (∥ a)", "relative_intensity": 6, "raman_active": false, "kinetic_energy": "F 98%", "motion": "stretches Bi–F"}, {"frequency_cm-1": 326, "symmetry": "Ag", "relative_intensity": null, "raman_active": true, "kinetic_energy": "F 99%", "motion": "stretches Bi–F"}, {"frequency_cm-1": 326, "symmetry": "B2u (∥ b)", "relative_intensity": 0, "raman_active": false, "kinetic_energy": "F 99%", "motion": "stretches Bi–F"}, {"frequency_cm-1": 327, "symmetry": "B3g", "relative_intensity": null, "raman_active": true, "kinetic_energy": "F 84%, Bi 16%", "motion": "stretches Bi–F"}, {"frequency_cm-1": 338, "symmetry": "Ag", "relative_intensity": null, "raman_active": true, "kinetic_energy": "F 98%", "motion": "stretches Bi–F"}, {"frequency_cm-1": 339, "symmetry": "B2u (∥ b)", "relative_intensity": 4, "raman_active": false, "kinetic_energy": "F 98%", "motion": "stretches Bi–F"}, {"frequency_cm-1": 348, "symmetry": "B1u (∥ c)", "relative_intensity": 16, "raman_active": false, "kinetic_energy": "F 93%", "motion": "stretches Bi–F"}, {"frequency_cm-1": 350, "symmetry": "B2g", "relative_intensity": null, "raman_active": true, "kinetic_energy": "F 95%", "motion": "stretches Bi–F"}, {"frequency_cm-1": 352, "symmetry": "B1g", "relative_intensity": null, "raman_active": true, "kinetic_energy": "F 96%", "motion": "stretches Bi–F"}, {"frequency_cm-1": 355, "symmetry": "Au", "relative_intensity": null, "raman_active": false, "kinetic_energy": "F 97%", "motion": "stretches Bi–F"}, {"frequency_cm-1": 355, "symmetry": "B3u (∥ a)", "relative_intensity": 2, "raman_active": false, "kinetic_energy": "F 97%", "motion": "stretches Bi–F"}, {"frequency_cm-1": 419, "symmetry": "B3g", "relative_intensity": null, "raman_active": true, "kinetic_energy": "F 83%", "motion": "stretches Bi–F"}, {"frequency_cm-1": 419, "symmetry": "Ag", "relative_intensity": null, "raman_active": true, "kinetic_energy": "F 88%", "motion": "stretches Bi–F"}, {"frequency_cm-1": 424, "symmetry": "B2u (∥ b)", "relative_intensity": 0, "raman_active": false, "kinetic_energy": "F 96%", "motion": "stretches Bi–F"}, {"frequency_cm-1": 454, "symmetry": "B1u (∥ c)", "relative_intensity": 0, "raman_active": false, "kinetic_energy": "N 96%", "motion": "stretches Bi–N"}, {"frequency_cm-1": 454, "symmetry": "B2u (∥ b)", "relative_intensity": 100, "raman_active": false, "kinetic_energy": "N 96%", "motion": "stretches Bi–N"}, {"frequency_cm-1": 458, "symmetry": "B1g", "relative_intensity": null, "raman_active": true, "kinetic_energy": "F 97%", "motion": "stretches Bi–F"}, {"frequency_cm-1": 459, "symmetry": "B3u (∥ a)", "relative_intensity": 1, "raman_active": false, "kinetic_energy": "F 98%", "motion": "stretches Bi–F"}, {"frequency_cm-1": 460, "symmetry": "B3g", "relative_intensity": null, "raman_active": true, "kinetic_energy": "N 86%", "motion": "stretches Bi–N"}, {"frequency_cm-1": 460, "symmetry": "Ag", "relative_intensity": null, "raman_active": true, "kinetic_energy": "N 86%", "motion": "stretches Bi–N"}, {"frequency_cm-1": 493, "symmetry": "B2g", "relative_intensity": null, "raman_active": true, "kinetic_energy": "N 97%", "motion": "stretches Bi–N"}, {"frequency_cm-1": 494, "symmetry": "B1g", "relative_intensity": null, "raman_active": true, "kinetic_energy": "N 95%", "motion": "stretches Bi–N"}, {"frequency_cm-1": 536, "symmetry": "Au", "relative_intensity": null, "raman_active": false, "kinetic_energy": "N 89%", "motion": "stretches Bi–N"}, {"frequency_cm-1": 536, "symmetry": "B3u (∥ a)", "relative_intensity": 17, "raman_active": false, "kinetic_energy": "N 89%", "motion": "stretches Bi–N"}, {"frequency_cm-1": 590, "symmetry": "B1u (∥ c)", "relative_intensity": 11, "raman_active": false, "kinetic_energy": "N 90%", "motion": "stretches Bi–N"}, {"frequency_cm-1": 602, "symmetry": "B2u (∥ b)", "relative_intensity": 3, "raman_active": false, "kinetic_energy": "N 93%", "motion": "stretches Bi–N"}, {"frequency_cm-1": 647, "symmetry": "B2g", "relative_intensity": null, "raman_active": true, "kinetic_energy": "N 97%", "motion": "stretches Bi–N"}, {"frequency_cm-1": 647, "symmetry": "B1g", "relative_intensity": null, "raman_active": true, "kinetic_energy": "N 97%", "motion": "stretches Bi–N"}]}, "structure": {"cell": {"a": 5.791, "b": 5.712, "c": 18.61}, "sites": [["Bi", "4d", 0.2187, 0.0293, 0.25], ["Bi", "8e", 0.2968, 0.0098, 0.5685], ["N", "4c", 0.5133, 0.25, 0], ["F", "4c", 0.0087, 0.25, 0], ["F", "4d", 0.3908, 0.3795, 0.25], ["F", "8e", 0.028, 0.736, 0.1784], ["F", "8e", 0.3742, 0.047, 0.1281]], "relaxed_in": "r²SCAN", "starting_structure": "a calculated one from the Materials Project"}, "ground_state": {"method": "r²SCAN", "program": "dft", "energy_above_hull_meV_per_atom": 66, "magnetic_order": "none"}, "notes_on_the_results": {"notes": ["The second strongest line, at 153 cm⁻¹, is 92% as strong as the strongest, so a small error could make them change places.", "The Born charges, as means over directions and each element's atoms, are 4.08 for Bi, −2.46 for N and −1.63 for F. A line's dipole needn't follow from the mean Born charges, since their principal values run from 3.05 to 5.25 for Bi, from −3.67 to −1.84 for N and from −2.92 to −0.68 for F.", "The remaining notes are on the crystal's structure and ground state.", "The ground state's band edges weren't searched for again with spin–orbit coupling, so its gap with that may be too wide."]}, "run_times": {"this_property": ["r²SCAN DFPT Γ-point phonons, permittivity and Born charges with their ground state (40 atoms, 18 k-points, further k-points of its own for the field's response): 3.0 min on 16 vCPUs (AMD EPYC)."]}}